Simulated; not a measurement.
{"formula": "La2Cu4Zn3In", "space_group": "P-4m2", "property": "plasma frequency and Fermi velocity", "method": {"name": "r²SCAN", "program": "The DFT code and BoltzTraP2 26.3.1", "known_error": "In our tests on 28 metals, its plasma frequencies missed the measured ones by 13% in the median and were mostly too high, most of all in the magnets Fe and FeSn, at 1.7 and 2.6 times the measured."}, "notes": ["BoltzTraP2 interpolated the bands from 276 irreducible k-points. The sums over the Fermi surface are at 300 K, without spin–orbit coupling. The plasma frequency is Drude's, unscreened. All electrons are taken to have one mean free path λ, which isn't calculated. Correlations that make electrons heavier are left out."], "caution": "The crystal's structure or ground state is in some doubt; see the notes after the results.", "structure": {"cell": {"a": 4.404, "c": 9.792}, "sites": [["La", "2g", 0, 0.5, 0.2352], ["Cu", "1a", 0, 0, 0], ["Cu", "1b", 0.5, 0.5, 0], ["Cu", "2g", 0, 0.5, 0.6414], ["Zn", "1c", 0.5, 0.5, 0.5], ["Zn", "2g", 0, 0.5, 0.8882], ["In", "1d", 0, 0, 0.5]], "relaxed_in": "r²SCAN", "starting_structure": "a calculated one from the Alexandria database"}, "values": {"plasma_frequency_eV": 3.98, "rms_fermi_velocity_1e5_m_per_s": 4.33, "resistivity_times_mean_free_path_1e-16_ohm_m2": 14.7, "lowest_plasma_frequency_eV": 3.29, "highest_plasma_frequency_eV": 4.28, "resistivity_times_mean_free_path_along_best_axis_1e-16_ohm_m2": 12.3, "resistivity_times_mean_free_path_along_worst_axis_1e-16_ohm_m2": 24.1}, "ground_state": {"method": "r²SCAN", "program": "dft", "energy_above_hull_meV_per_atom": 72, "magnetic_order": "none"}, "notes_on_the_results": {"notes": ["The plasma frequency is 4.28 eV in the ab plane and 3.29 along c, with a root mean square of 3.98. On their own k-mesh, these sums have 0.61 states per eV and atom at the Fermi level.", "The resistivity times λ is 12.3 × 10⁻¹⁶ Ω m² in the ab plane and 24.1 along c, with a harmonic mean of 14.7.", "The remaining notes are on the crystal's structure and ground state.", "The crystal's relaxation moved far from the starting structure."]}, "run_times": {"this_property": ["r²SCAN single point with band energies (10 atoms, 256 k-points, bands at 50 k-points): 27 s on 4 vCPUs (AMD EPYC).", "r²SCAN single point with band energies, 4 runs (10 atoms, 256 k-points): from 15 s (bands at 126 k-points) to 34 s (bands at 320 k-points) on 16 vCPUs (AMD EPYC), summing to 1.7 min.", "BoltzTraP2, band interpolation and Boltzmann transport, 3 runs (10 atoms, 8 bands): from 5 s (50 irreducible k-points) to 6 s (276 irreducible k-points) on 4 vCPUs, summing to 16 s.", "Together these used 30 vCPU-minutes."]}}